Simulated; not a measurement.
{"formula": "Ca2RhAuN", "space_group": "P4/mmm", "property": "Mössbauer parameters", "of": {"nucleus": "197Au"}, "method": {"name": "r²SCAN", "program": "dft", "known_error": "Those of linear gold(I) were 11 to 38% too small, and those of square-planar gold(III) up to 1.9 mm/s off, most of all where the measured one is near zero."}, "notes": ["Spin–orbit coupling is left out, which can move the gradients at and beside Au. In our tests it moved some heavy elements' by next to nothing, and Bi's in Bi₂Se₃ by over half.", "The line was fitted to shifts from −1.47 to +2.45 mm/s, so one outside that range may be further off."], "values": {"sites": {"Au": {"isomer_shift_mm_per_s": null, "quadrupole_splitting_mm_per_s": -0.3, "Vzz_1e21_V_per_m2": -2.82, "asymmetry": 0, "Vzz_axis": "along c"}}}, "structure": {"cell": {"a": 5.003, "c": 3.776}, "sites": [["Ca", "2e", 0, 0.5, 0.5], ["Rh", "1a", 0, 0, 0], ["Au", "1c", 0.5, 0.5, 0], ["N", "1b", 0, 0, 0.5]], "relaxed_in": "r²SCAN", "starting_structure": "a calculated one from the Open Quantum Materials Database"}, "ground_state": {"method": "r²SCAN", "program": "dft", "energy_above_hull_meV_per_atom": 0, "magnetic_order": "none"}, "notes_on_the_results": {"notes": ["The parameters are for atoms at rest. Velocities are for the γ ray of 77.3 keV. The splitting has the sign of eQVzz, for the ground level's tabulated quadrupole moment Q of +547 mb (Stone, IAEA, INDC(NDS)-0833, 2021).", "At Au the isomer shift comes out as +6.77 mm/s.", "By Löwdin's projections in the DFT code, Au's d orbitals hold 9.74 electrons, and dxy + dx²−y² − (dxz + dyz)/2 − dz² is +0.02, with z along the axis of Vzz. These counts move charge from anions to cations, so they compare only between sites with like neighbours, and to about 0.03 electron. A positive imbalance makes Vzz more positive, but uneven p orbitals, which aren't counted, often outweigh it.", "The isomer shift is against a source in Pt, from the density at the nucleus by a straight line that is fitted to the measured shifts of 12 sites. It misses those by nearly a fifth of their range, so the shift isn't given as a value."]}, "run_times": {"this_property": ["r²SCAN single point with electric field gradients (5 atoms, 3,840 k-points): 1.7 min on 4 vCPUs (Intel Xeon).", "r²SCAN single point with electric field gradients on a coarser k-mesh as a check (5 atoms, 1,944 k-points): 12 s on 4 vCPUs (Intel Xeon).", "r²SCAN single point (5 atoms, 882 k-points): 13 s on 4 vCPUs (AMD EPYC).", "Together these used 8.3 vCPU-minutes."]}}